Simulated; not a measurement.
{"formula": "Li4TeO5", "space_group": "P-1", "property": "Bader charges", "method": {"name": "r²SCAN, with Bader's analysis of the density", "program": "our DFT code", "known_error": "In our tests on over 100 crystals, our DFT code's and VASP's mean charges of an element differed by 0.01 e in the median, and by about 0.3 e at most, in perchlorates, where our DFT code's match a calculation with all the electrons."}, "notes": ["Sites are numbered by element in the order of the structure's list, and are given only where an element's atoms differ by 0.05 e or more.", "A Bader charge is not an oxidation state: in a salt it's usually smaller, and in an alloy it also counts how the atoms share the space.", "Our own script averages the atoms' charges, and gives any maximum of the density on a bond between two like atoms of a non-metal or metalloid to those atoms.", "The values leave out spin–orbit coupling.", "The remaining notes are on the crystal's structure and ground state.", "The gap in r²SCAN is typically 20 to 30% too narrow, by our tests."], "values": {"mean_charges_e": {"Li": 0.9, "Te": 3.38, "O": -1.4}, "charges_of_unlike_sites_e": {"O1": -1.42, "O2": -1.42, "O3": -1.42, "O4": -1.33, "O5": -1.4}, "mean_basin_volumes_Å3": {"Li": 3.0, "Te": 8.4, "O": 14.2}}, "structure": {"cell": {"a": 5.1, "b": 5.162, "c": 7.749, "alpha": 107.7, "beta": 101.99, "gamma": 101.72}, "sites": [["Li", "1a", 0, 0, 0], ["Li", "1f", 0.5, 0, 0.5], ["Li", "2i", 0.0739, 0.196, 0.6813], ["Li", "2i", 0.2043, 0.3861, 0.3961], ["Li", "2i", 0.271, 0.6058, 0.1127], ["Te", "2i", 0.3911, 0.7893, 0.788], ["O", "2i", 0.0755, 0.6101, 0.847], ["O", "2i", 0.1636, 0.817, 0.5725], ["O", "2i", 0.2812, 0.0097, 0.2494], ["O", "2i", 0.3677, 0.1688, 0.9561], ["O", "2i", 0.449, 0.4384, 0.6694]], "relaxed_in": "r²SCAN", "starting_structure": "a measured one from the Crystallography Open Database"}, "ground_state": {"method": "r²SCAN", "program": "our DFT code", "energy_above_hull_meV_per_atom": 0, "magnetic_order": "none"}, "run_times": {"this_property": ["Our DFT code, r²SCAN single point with Bader charges (20 atoms, 216 k-points): 13 s on 16 vCPUs (AMD EPYC)."]}}